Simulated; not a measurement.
{"formula": "K2LiAlH6", "space_group": "R-3m", "property": "point defect", "of": {"defect": "Al on Li's site"}, "method": {"name": "HSE06 supercell at one k-point, with the atoms held where r²SCAN left them after a search in PBEsol, and corrected for its size", "program": "VASP 6.6.1, with our DFT code for the band gap and the permittivities, and pydefect 0.10.1 for the correction"}, "notes": ["Charges from +2 to 0 were calculated, in a supercell of 60 atoms whose images lie 9.6 Å apart. There, at one mean-value k-point, away from Γ, VASP relaxed eleven defect structures with PBEsol, and then, with r²SCAN, the best at each charge that the defect held. A relaxation stops, often at its first step in the second functional, once it is predicted to gain under 4 meV more in the first or 8 meV in the second, and that gain is counted. One that runs out of steps may have up to 50 meV left. The size correction (after Kumagai and Oba) uses a static permittivity of 7.5 to 8.3 by axis.", "Only the nearest neighbours are listed, so longer bonds may be left out.", "The remaining notes are on the crystal's structure and ground state.", "The gap in r²SCAN is typically 20 to 30% too narrow, by our tests."], "caution": "Some of these results are doubtful; see the notes after them.", "structure": {"cell": {"a": 5.564, "c": 27.142}, "sites": [["K", "6c", 0, 0, 0.127], ["K", "6c", 0, 0, 0.2863], ["Li", "6c", 0, 0, 0.4075], ["Al", "3a", 0, 0, 0], ["Al", "3b", 0, 0, 0.5], ["H", "18h", 0.1445, 0.8555, 0.4608], ["H", "18h", 0.1512, 0.8488, 0.0372]], "relaxed_in": "r²SCAN", "starting_structure": "a calculated one from the Materials Project"}, "values": {"host_band_gap_eV": 3.69, "stable_charges": [2, 0], "further_charges_may_be_stable": true, "transition_levels": [{"charges": "+2/0", "above_valence_band_eV": 2.68, "below_conduction_band_eV": 1.01}]}, "ground_state": {"method": "r²SCAN", "program": "our DFT code", "energy_above_hull_meV_per_atom": 0, "magnetic_order": "none"}, "notes_on_the_results": {"notes": ["VASP then ran HSE06 on three of the defect's structures and on the perfect cell, with the atoms held. Those are the states that were stable in r²SCAN or might become so, and the hybrid hasn't tested any other charge. The valence-band top is the perfect cell's highest level, moved by r²SCAN's step from its k-point to the true top, and the gap of 3.7 eV is HSE06's by our DFT code.", "As the Fermi level rises through the gap, the defect's charge goes from +2 to 0. (+2/0) lies 2.68 eV above the valence-band top and 1.01 eV below the conduction-band bottom. It takes more than one electron at once (negative U), and there the charge +1 lies 0.21 eV higher. No negative state was found to be stable in the gap.", "Counting from the valence-band top, the study from r²SCAN's energies, in the same gap, has (+2/0) at 2.71 eV.", "At a charge of +2, it has 6 H at 1.72 to 1.81 Å, where Li had 6 H at 2.01 Å. At a charge of 0, it has 3 H at 1.83 Å, where Li had 6 H at 2.01 Å (of which 3 H are now 2.31 Å away).", "No run was made at a negative charge, since the search stops where PBEsol shows no level of the defect's own for more electrons, so such a state isn't ruled out.", "HSE06 often makes so wide a gap too narrow, by a few tenths of an eV or, in the widest, by over 2 eV, so levels may lie further from one edge or both than is given, and one just inside the true gap may be missed."], "on_the_method": {"known_error": "This sort of defect wasn't checked systematically, but donors' levels deeper than 0.1 eV were 0.3 eV from measured ones on average, and anion vacancies' 0.5 eV."}}, "run_times": {"this_property": ["Our DFT code, r²SCAN single point (20 atoms, 32 k-points): 5 s on 4 vCPUs (AMD EPYC).", "Our DFT code, HSE06 single point with band energies (20 atoms, 25 k-points, bands at 1 k-point): 47 s on 16 vCPUs (AMD EPYC).", "Our DFT code, r²SCAN single point with band energies (20 atoms, 108 k-points, bands at 4 k-points): 7 s on 4 vCPUs (AMD EPYC).", "Our DFT code, r²SCAN DFPT Γ-point phonons, permittivity and Born charges with their ground state (20 atoms, 32 k-points, further k-points of its own for the field's response): 18 s on 16 vCPUs (AMD EPYC).", "pydefect, finite-size charge corrections, 10 runs: 2 to 3 s each on 4 vCPUs (AMD EPYC), summing to 26 s.", "Its runs, timed or not, include those on the perfect crystal, and the semilocal search for the defect's structures."]}}